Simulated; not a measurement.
{"molecule": "FeOF2", "what": "The cross section and rate for the ionisation of difluorooxoiron by electrons, with its polarisability, in the gas", "formula": "F2FeO", "about": "Each species is calculated as one molecule in vacuum, in its lowest form found. Molecules are chosen to fill series, and some have never been made.", "series": ["The ions of MOF2, in the gas", "The ions of Fe(O)X2, in the gas", "The ions of FeOFₙ, in the gas"], "method": {"structure": "The lowest form found of the neutral, a quintet, from starts that the learned potential OrbMol-v2 proposed. It was relaxed in ωB97X-D3(BJ), in PySCF.", "cross_section": "The binary-encounter-Bethe (BEB) model of Kim and Rudd (Phys. Rev. A 50, 3954), a formula with no fitted constant, on the binding and kinetic energies of Hartree–Fock orbitals from PySCF 2.15.1. Those are in def2-TZVP. The level with the largest share (87%) of the orbital that ωB97X-D3(BJ)'s ion lacks is moved to ωB97M-V's vertical ionisation energy, as is any that lies above that, and the others keep Hartree–Fock's energies, which are often too deep. The rates depend strongly on those levels, so they're rougher than the peak. It's the total over all the ions that a collision gives, but leaves out excitation followed by autoionisation. Orbitals of like energies are listed together. Atoms beyond Ne have that basis uncontracted, and SBKJC core potentials, after Huo and Kim (Chem. Phys. Lett. 319, 576). Ionisation from those cores is left out.", "on_G₀W₀'s_levels": "The same sum, on ωB97X-D3(BJ)'s orbitals in that basis, with their binding energies from PySCF's G₀W₀ (density-fitted, by analytic continuation), and with no level moved. Each estimates a band of the photoelectron spectrum, without spin–orbit coupling, though beyond about 20 eV a real band often breaks up into satellites. Levels that DFT puts deeper than 40 eV only keep DFT's energies, and are marked so. A level's make-up is Löwdin's, in the free atoms' orbitals. Each spin has levels of its own, which only roughly stand for the ion's multiplets.", "dipole_and_polarisability": "ωB97M-V without its VV10 term, in PySCF, with all electrons in x2c-TZVPPall and diffuse functions. The polarisability is the electronic part alone, from the dipole in small static fields."}, "checks_against_measurements": ["On 1 measured peak cross section of a transition metal's compound, BEB on Hartree–Fock's levels is off by 0.30 Å² (2.0%), but that is too few to judge. BEB on G₀W₀'s levels is off by 9.7%.", "The rates, and the cross sections away from the peak, aren't checked.", "On 23 measured first photoelectron bands of transition metals' compounds (mostly closed shells), G₀W₀ is off by a mean of 0.25 eV (2.6%) and at most 0.7 eV, which passes the limit of 5% that was set beforehand. Their deeper levels aren't checked.", "On 16 measured polarisabilities (of hydrides, halides, three metallocenes and OsO4), ωB97M-V is off by a mean of 0.31 Å³ (3.6%), which passes the limit of 6% that was set beforehand, as do its trends. It had no case like this one, so this counts as unchecked."], "doubts": ["Some of these results are doubtful; see the notes after them."], "vertical_ionisation_energy_eV": {"ωB97M-V": 11.92, "PBE0-D3(BJ)": 11.77, "r²SCAN-D4": 11.38, "B2GP-PLYP-D3(BJ)": 11.71, "CCSD(T)": 11.97}, "Hartree–Fock_orbitals_[binding_eV,kinetic_eV,electrons]": [[14.8, 68.9, 1], [15.5, 100.0, 1, "moved to the ionisation energy"], [16.6, 84.6, 3], [16.6, 103.5, 2], [17.0, 102.9, 1], [17.2, 79.1, 3], [17.7, 81.6, 3], [18.0, 153.9, 1], [18.2, 92.6, 1], [18.5, 105.0, 1], [18.8, 85.0, 1], [22.8, 164.3, 1], [22.9, 182.2, 1], [23.5, 195.2, 1], [25.0, 189.0, 1], [33.8, 82.8, 1], [37.9, 86.3, 1], [42.0, 105.9, 4], [73.9, 103.5, 2], [76.5, 102.8, 1], [84.4, 105.7, 2], [86.2, 107.2, 1], [116.3, 56.3, 1], [124.9, 57.3, 1], [561.7, 794.5, 2], [714.7, 1013.4, 4]], "BEB_cross_section_Å²": {"12 eV": 0.00149, "15 eV": 0.0662, "20 eV": 0.64, "30 eV": 2.32, "50 eV": 4.26, "70 eV": 5.15, "100 eV": 5.64, "200 eV": 5.41, "500 eV": 3.74, "1000 eV": 2.43}, "its_peak": {"eV": 125, "Å²": 5.73}, "BEB_rate_coefficient_for_Maxwellian_electrons_m³_per_s": {"kT = 2 eV": {"value": 1.5e-17, "with_the_methods'_highest_and_lowest_ionisation_energies": [1.5e-17, 1.8e-17]}, "kT = 3 eV": {"value": 2.3e-16, "with_the_methods'_highest_and_lowest_ionisation_energies": [2.3e-16, 2.5e-16]}, "kT = 5 eV": {"value": 2.6e-15, "with_the_methods'_highest_and_lowest_ionisation_energies": [2.6e-15, 2.7e-15]}, "kT = 10 eV": {"value": 2.2e-14, "with_the_methods'_highest_and_lowest_ionisation_energies": [2.2e-14, 2.2e-14]}}, "on_G₀W₀'s_levels": {"G₀W₀_levels_[binding_eV,kinetic_eV,electrons,make-up]": [[12.1, 128.9, 1, "58% O 2p, 22% Fe 3d"], [12.9, 114.3, 1, "72% O 2p, 20% Fe 3d"], [13.0, 81.7, 1, "59% O 2p, 31% F 2p"], [13.7, 97.3, 1, "53% O 2p, 39% Fe 3d"], [14.1, 129.5, 1, "79% F 2p, 20% Fe 3d"], [14.3, 100.2, 2, "60% F 2p, 23% O 2p"], [14.9, 84.2, 2, "78% F 2p"], [15.3, 87.6, 3, "87% F 2p"], [15.5, 87.9, 1, "42% O 2p, 34% F 2p"], [15.6, 80.7, 2, "84% F 2p"], [16.1, 92.7, 1, "67% F 2p, 23% Fe 3d"], [16.8, 95.3, 1, "76% F 2p"], [17.0, 158.3, 2, "71% Fe 3d"], [17.5, 168.1, 1, "79% Fe 3d, 21% F 2p"], [18.0, 141.2, 1, "52% Fe 3d, 44% F 2p"], [18.2, 155.6, 1, "71% Fe 3d"], [29.6, 85.9, 1, "87% O 2s"], [30.6, 87.8, 1, "87% O 2s"], [36.3, 107.6, 4, "94% F 2s"], [66.0, 102.8, 3, "99% Fe 3p", "DFT's"], [71.1, 105.1, 3, "99% Fe 3p", "DFT's"], [101.6, 55.9, 1, "99% Fe 3s", "DFT's"], [106.4, 56.7, 1, "99% Fe 3s", "DFT's"], [525.1, 793.9, 2, "100% O 1s", "DFT's"], [673.8, 1012.9, 4, "100% F 1s", "DFT's"]], "BEB_cross_section_Å²": {"15 eV": 0.167, "20 eV": 1.33, "30 eV": 3.38, "50 eV": 5.61, "70 eV": 6.56, "100 eV": 7.07, "200 eV": 6.63, "500 eV": 4.52, "1000 eV": 2.93}, "its_peak": {"eV": 118, "Å²": 7.12}, "BEB_rate_coefficient_for_Maxwellian_electrons_m³_per_s": {"kT = 2 eV": 3.3e-17, "kT = 3 eV": 4.6e-16, "kT = 5 eV": 4.6e-15, "kT = 10 eV": 3.3e-14}, "agreement": "Its first level, at 12.14 eV, is 2% above ωB97M-V's vertical ionisation energy. Its peak is 24% above that on Hartree–Fock's levels, and its rate at kT = 3 eV is 103% above theirs."}, "in_ωB97M-V": {"dipole_moment_D": 0.98, "mean_polarisability_Å³": 4.8}, "atoms_in_ωB97X-D3(BJ)_Å": "Fe 0.000 0.000 0.000; O -1.184 0.615 -0.840; F 0.128 0.908 1.471; F 0.660 -1.319 -0.911", "notes_on_the_results": {"doubts": ["In the reference determinant of B2GP-PLYP-D3(BJ), FeOF2 is a mixture of spins (⟨S²⟩ is 6.86, against 6.00 for a pure quintet), which makes B2GP-PLYP-D3(BJ) less sure.", "In B2GP-PLYP-D3(BJ), FeOF2 slid away from the electronic state that it started in.", "In ωB97M-V, FeOF2⁺ at the neutral's structure is a mixture of spins (⟨S²⟩ is 4.49, against 3.75 for a pure quartet), and no energy is corrected for that."]}, "run_times": ["ωB97X-D3(BJ) relaxations of a neutral species, with its vibrations, and its single points in four functionals and with spin–orbit coupling, and its ions at that structure, its Hartree–Fock orbitals and its dipole in small fields, in PySCF (4 atoms): 794 s on 4 vCPUs (AMD EPYC).", "ωB97X-D3(BJ) single points of a neutral and its cation, with the neutral's Hartree–Fock orbitals and G0W0 levels, in PySCF (4 atoms): 32 s on 4 vCPUs (AMD EPYC)."]}